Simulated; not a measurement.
{"formula": "Ba2NbO(PO4)2F", "space_group": "P2_1", "property": "Raman spectrum", "method": {"name": "harmonic modes at Γ, from force constants, Born charges and Raman tensors by perturbation theory in r²SCAN, with Placzek's formula for a powder's areas at 532 nm and 300 K, off resonance", "program": "The DFT code, with our own scripts for the modes, their symmetries and their areas", "known_error": "In our tests on 40 insulators, half of 110 measured Raman lines were met within 1.4%, and nine in ten within 7%; the line of largest area was the one that is measured strongest in 8 of 10 crystals (whose spectra we took from memory), and no efficiency was set against a measured one."}, "notes": ["Strongest means of largest area. Widths aren't calculated, and a narrow line may stand taller.", "Only a few kinds of bond are examined in naming a mode's motion, so it may also stretch others.", "Stability away from Γ wasn't calculated.", "The remaining notes are on the crystal's structure and ground state.", "In a wide-gap oxide of Ti, V, Nb, Ta, Mo or W, the gap in r²SCAN is typically 0 to 15% below the measured edge of absorption, by our tests."], "caution": "Some of these results are doubtful; see the notes after them.", "values": {"lines_allowed_by_symmetry": 87, "strongest_line_cm-1": 858, "strongest_line_percent_of_area": 13, "strongest_line_efficiency_1e-9_per_cm_per_sr": 50, "total_efficiency_1e-9_per_cm_per_sr": 390, "lines": [{"frequency_cm-1": 58, "symmetry": "A", "area_percent_of_strongest": 3, "kinetic_energy_and_motion": "Ba 56%, O 19%, Nb 16%"}, {"frequency_cm-1": 65, "symmetry": "B", "area_percent_of_strongest": 11, "kinetic_energy_and_motion": "Ba 73%, O 19%"}, {"frequency_cm-1": 72, "symmetry": "A", "area_percent_of_strongest": 6, "kinetic_energy_and_motion": "Ba 83%"}, {"frequency_cm-1": 76, "symmetry": "A", "area_percent_of_strongest": 4, "kinetic_energy_and_motion": "Ba 82%"}, {"frequency_cm-1": 77, "symmetry": "A", "area_percent_of_strongest": 2, "kinetic_energy_and_motion": "Ba 79%"}, {"frequency_cm-1": 85, "symmetry": "B", "area_percent_of_strongest": 1, "kinetic_energy_and_motion": "Ba 77%"}, {"frequency_cm-1": 89, "symmetry": "B", "area_percent_of_strongest": 2, "kinetic_energy_and_motion": "Ba 80%"}, {"frequency_cm-1": 89, "symmetry": "A", "area_percent_of_strongest": 13, "kinetic_energy_and_motion": "Ba 85%"}, {"frequency_cm-1": 97, "symmetry": "B", "area_percent_of_strongest": "<1", "kinetic_energy_and_motion": "O 44%, Ba 34%, Nb 17%"}, {"frequency_cm-1": 97, "symmetry": "A", "area_percent_of_strongest": 3, "kinetic_energy_and_motion": "Ba 52%, Nb 23%, O 17%"}, {"frequency_cm-1": 102, "symmetry": "B", "area_percent_of_strongest": 4, "kinetic_energy_and_motion": "Ba 59%, O 35%"}, {"frequency_cm-1": 112, "symmetry": "B", "area_percent_of_strongest": 9, "kinetic_energy_and_motion": "O 61%, Ba 28%"}, {"frequency_cm-1": 113, "symmetry": "A", "area_percent_of_strongest": 6, "kinetic_energy_and_motion": "O 40%, Ba 38%, Nb 17%"}, {"frequency_cm-1": 120, "symmetry": "B", "area_percent_of_strongest": 3, "kinetic_energy_and_motion": "O 45%, Ba 38%"}, {"frequency_cm-1": 124, "symmetry": "B", "area_percent_of_strongest": 1, "kinetic_energy_and_motion": "Ba 43%, O 24%, Nb 19%"}, {"frequency_cm-1": 129, "symmetry": "A", "area_percent_of_strongest": 4, "kinetic_energy_and_motion": "O 63%"}, {"frequency_cm-1": 135, "symmetry": "A", "area_percent_of_strongest": 16, "kinetic_energy_and_motion": "O 56%, Ba 19%"}, {"frequency_cm-1": 144, "symmetry": "A", "area_percent_of_strongest": 16, "kinetic_energy_and_motion": "O 70%"}, {"frequency_cm-1": 145, "symmetry": "B", "area_percent_of_strongest": "<1", "kinetic_energy_and_motion": "O 62%, Ba 21%"}, {"frequency_cm-1": 151, "symmetry": "B", "area_percent_of_strongest": 1, "kinetic_energy_and_motion": "O 58%, P 15%"}, {"frequency_cm-1": 154, "symmetry": "A", "area_percent_of_strongest": 3, "kinetic_energy_and_motion": "O 49%, Nb 18%, P 18%"}, {"frequency_cm-1": 159, "symmetry": "B", "area_percent_of_strongest": 1, "kinetic_energy_and_motion": "O 56%, Ba 23%; shifts PO₄ groups"}, {"frequency_cm-1": 174, "symmetry": "B", "area_percent_of_strongest": 1, "kinetic_energy_and_motion": "O 70%; turns PO₄ groups"}, {"frequency_cm-1": 182, "symmetry": "A", "area_percent_of_strongest": 4, "kinetic_energy_and_motion": "O 66%, P 18%; shifts PO₄ groups"}, {"frequency_cm-1": 184, "symmetry": "A", "area_percent_of_strongest": 16, "kinetic_energy_and_motion": "O 73%"}, {"frequency_cm-1": 186, "symmetry": "A", "area_percent_of_strongest": 22, "kinetic_energy_and_motion": "O 86%; turns PO₄ groups"}, {"frequency_cm-1": 189, "symmetry": "B", "area_percent_of_strongest": 3, "kinetic_energy_and_motion": "O 72%, Nb 16%"}, {"frequency_cm-1": 191, "symmetry": "B", "area_percent_of_strongest": 16, "kinetic_energy_and_motion": "O 67%"}, {"frequency_cm-1": 203, "symmetry": "A", "area_percent_of_strongest": 3, "kinetic_energy_and_motion": "O 51%, F 29%"}, {"frequency_cm-1": 208, "symmetry": "B", "area_percent_of_strongest": 1, "kinetic_energy_and_motion": "F 51%, O 38%"}, {"frequency_cm-1": 211, "symmetry": "A", "area_percent_of_strongest": 1, "kinetic_energy_and_motion": "O 61%, F 20%"}, {"frequency_cm-1": 215, "symmetry": "A", "area_percent_of_strongest": 11, "kinetic_energy_and_motion": "O 85%; turns PO₄ groups"}, {"frequency_cm-1": 222, "symmetry": "B", "area_percent_of_strongest": 2, "kinetic_energy_and_motion": "O 60%, Nb 22%"}, {"frequency_cm-1": 236, "symmetry": "B", "area_percent_of_strongest": 4, "kinetic_energy_and_motion": "F 72%, O 16%"}, {"frequency_cm-1": 239, "symmetry": "A", "area_percent_of_strongest": 4, "kinetic_energy_and_motion": "F 62%, O 26%"}, {"frequency_cm-1": 244, "symmetry": "A", "area_percent_of_strongest": 13, "kinetic_energy_and_motion": "O 57%, Nb 32%"}, {"frequency_cm-1": 249, "symmetry": "B", "area_percent_of_strongest": 6, "kinetic_energy_and_motion": "O 86%"}, {"frequency_cm-1": 254, "symmetry": "B", "area_percent_of_strongest": 16, "kinetic_energy_and_motion": "O 77%"}, {"frequency_cm-1": 256, "symmetry": "A", "area_percent_of_strongest": 12, "kinetic_energy_and_motion": "O 83%"}, {"frequency_cm-1": 275, "symmetry": "A", "area_percent_of_strongest": 30, "kinetic_energy_and_motion": "O 81%"}, {"frequency_cm-1": 285, "symmetry": "B", "area_percent_of_strongest": 10, "kinetic_energy_and_motion": "O 72%, Nb 19%"}, {"frequency_cm-1": 292, "symmetry": "B", "area_percent_of_strongest": 11, "kinetic_energy_and_motion": "O 78%"}, {"frequency_cm-1": 297, "symmetry": "B", "area_percent_of_strongest": 6, "kinetic_energy_and_motion": "O 82%"}, {"frequency_cm-1": 298, "symmetry": "A", "area_percent_of_strongest": 3, "kinetic_energy_and_motion": "O 57%, Nb 33%"}, {"frequency_cm-1": 311, "symmetry": "A", "area_percent_of_strongest": 24, "kinetic_energy_and_motion": "O 76%"}, {"frequency_cm-1": 321, "symmetry": "B", "area_percent_of_strongest": 6, "kinetic_energy_and_motion": "O 55%, Nb 42%"}, {"frequency_cm-1": 342, "symmetry": "A", "area_percent_of_strongest": 6, "kinetic_energy_and_motion": "O 72%, Nb 24%"}, {"frequency_cm-1": 377, "symmetry": "B", "area_percent_of_strongest": 3, "kinetic_energy_and_motion": "F 78%"}, {"frequency_cm-1": 378, "symmetry": "A", "area_percent_of_strongest": 9, "kinetic_energy_and_motion": "F 80%"}, {"frequency_cm-1": 407, "symmetry": "A", "area_percent_of_strongest": 7, "kinetic_energy_and_motion": "O 95%; bends PO₄ groups"}, {"frequency_cm-1": 407, "symmetry": "B", "area_percent_of_strongest": 5, "kinetic_energy_and_motion": "O 91%; bends PO₄ groups"}, {"frequency_cm-1": 418, "symmetry": "A", "area_percent_of_strongest": 23, "kinetic_energy_and_motion": "O 96%; bends PO₄ groups"}, {"frequency_cm-1": 436, "symmetry": "B", "area_percent_of_strongest": 1, "kinetic_energy_and_motion": "O 94%; bends PO₄ groups"}, {"frequency_cm-1": 438, "symmetry": "A", "area_percent_of_strongest": 5, "kinetic_energy_and_motion": "O 93%; bends PO₄ groups"}, {"frequency_cm-1": 453, "symmetry": "A", "area_percent_of_strongest": 9, "kinetic_energy_and_motion": "O 94%; bends PO₄ groups"}, {"frequency_cm-1": 454, "symmetry": "B", "area_percent_of_strongest": 4, "kinetic_energy_and_motion": "O 96%; bends PO₄ groups"}, {"frequency_cm-1": 479, "symmetry": "B", "area_percent_of_strongest": "<1", "kinetic_energy_and_motion": "O 93%; bends PO₄ groups"}, {"frequency_cm-1": 518, "symmetry": "A", "area_percent_of_strongest": 1, "kinetic_energy_and_motion": "O 77%, P 23%; bends PO₄ groups"}, {"frequency_cm-1": 525, "symmetry": "A", "area_percent_of_strongest": 4, "kinetic_energy_and_motion": "O 79%, P 21%; bends PO₄ groups"}, {"frequency_cm-1": 529, "symmetry": "B", "area_percent_of_strongest": "<1", "kinetic_energy_and_motion": "O 79%, P 20%; bends PO₄ groups"}, {"frequency_cm-1": 543, "symmetry": "B", "area_percent_of_strongest": 2, "kinetic_energy_and_motion": "O 80%, P 19%; bends PO₄ groups"}, {"frequency_cm-1": 570, "symmetry": "A", "area_percent_of_strongest": 2, "kinetic_energy_and_motion": "O 59%, P 41%; bends PO₄ groups"}, {"frequency_cm-1": 584, "symmetry": "B", "area_percent_of_strongest": 2, "kinetic_energy_and_motion": "O 58%, P 41%; bends PO₄ groups"}, {"frequency_cm-1": 586, "symmetry": "B", "area_percent_of_strongest": "<1", "kinetic_energy_and_motion": "O 58%, P 34%; bends PO₄ groups"}, {"frequency_cm-1": 596, "symmetry": "A", "area_percent_of_strongest": "<1", "kinetic_energy_and_motion": "O 63%, P 29%; bends PO₄ groups"}, {"frequency_cm-1": 618, "symmetry": "B", "area_percent_of_strongest": "<1", "kinetic_energy_and_motion": "O 73%, P 27%; bends PO₄ groups"}, {"frequency_cm-1": 622, "symmetry": "B", "area_percent_of_strongest": 5, "kinetic_energy_and_motion": "O 69%, P 27%; bends PO₄ groups"}, {"frequency_cm-1": 624, "symmetry": "A", "area_percent_of_strongest": 28, "kinetic_energy_and_motion": "O 69%, P 29%; bends PO₄ groups"}, {"frequency_cm-1": 627, "symmetry": "A", "area_percent_of_strongest": 11, "kinetic_energy_and_motion": "O 67%, P 28%; bends PO₄ groups"}, {"frequency_cm-1": 858, "symmetry": "B", "area_percent_of_strongest": 21, "kinetic_energy_and_motion": "O 83%; stretches Nb–O"}, {"frequency_cm-1": 858, "symmetry": "A", "area_percent_of_strongest": 100, "kinetic_energy_and_motion": "O 84%; stretches Nb–O"}, {"frequency_cm-1": 870, "symmetry": "B", "area_percent_of_strongest": 2, "kinetic_energy_and_motion": "O 62%, P 37%; stretches P–O antisymmetrically"}, {"frequency_cm-1": 871, "symmetry": "A", "area_percent_of_strongest": 7, "kinetic_energy_and_motion": "O 63%, P 37%; stretches P–O antisymmetrically"}, {"frequency_cm-1": 878, "symmetry": "A", "area_percent_of_strongest": 53, "kinetic_energy_and_motion": "O 69%, P 31%; stretches P–O antisymmetrically"}, {"frequency_cm-1": 961, "symmetry": "B", "area_percent_of_strongest": "<1", "kinetic_energy_and_motion": "O 91%; stretches P–O"}, {"frequency_cm-1": 968, "symmetry": "A", "area_percent_of_strongest": 1, "kinetic_energy_and_motion": "O 91%; stretches P–O"}, {"frequency_cm-1": 971, "symmetry": "B", "area_percent_of_strongest": 4, "kinetic_energy_and_motion": "O 93%; stretches P–O"}, {"frequency_cm-1": 1003, "symmetry": "A", "area_percent_of_strongest": 2, "kinetic_energy_and_motion": "O 100%; stretches P–O symmetrically"}, {"frequency_cm-1": 1042, "symmetry": "B", "area_percent_of_strongest": 23, "kinetic_energy_and_motion": "O 70%, P 30%; stretches P–O antisymmetrically"}, {"frequency_cm-1": 1053, "symmetry": "B", "area_percent_of_strongest": 2, "kinetic_energy_and_motion": "O 69%, P 31%; stretches P–O antisymmetrically"}, {"frequency_cm-1": 1057, "symmetry": "A", "area_percent_of_strongest": 2, "kinetic_energy_and_motion": "O 66%, P 33%; stretches P–O antisymmetrically"}, {"frequency_cm-1": 1060, "symmetry": "B", "area_percent_of_strongest": 7, "kinetic_energy_and_motion": "O 68%, P 32%; stretches P–O antisymmetrically"}, {"frequency_cm-1": 1107, "symmetry": "A", "area_percent_of_strongest": 99, "kinetic_energy_and_motion": "O 62%, P 38%; stretches P–O antisymmetrically"}, {"frequency_cm-1": 1121, "symmetry": "A", "area_percent_of_strongest": 4, "kinetic_energy_and_motion": "O 56%, P 44%; stretches P–O antisymmetrically"}, {"frequency_cm-1": 1127, "symmetry": "A", "area_percent_of_strongest": "<1", "kinetic_energy_and_motion": "O 56%, P 44%; stretches P–O antisymmetrically"}, {"frequency_cm-1": 1130, "symmetry": "B", "area_percent_of_strongest": "<1", "kinetic_energy_and_motion": "O 56%, P 44%; stretches P–O antisymmetrically"}, {"frequency_cm-1": 1147, "symmetry": "B", "area_percent_of_strongest": 2, "kinetic_energy_and_motion": "O 56%, P 44%; stretches P–O antisymmetrically"}], "optical_modes_by_where_symmetry_allows_them": {"Raman and infrared": "44A + 43B"}, "mean_electronic_permittivity": 2.94}, "structure": {"cell": {"a": 7.099, "b": 7.197, "c": 9.028, "beta": 90.75}, "sites": [["Ba", "2a", 0.1694, 0, 0.0663], ["Ba", "2a", 0.1725, 0.2166, 0.5733], ["Nb", "2a", 0.4757, 0.3561, 0.2517], ["P", "2a", 0.3025, 0.7186, 0.4269], ["P", "2a", 0.3052, 0.5054, 0.9273], ["O", "2a", 0.1778, 0.5785, 0.5026], ["O", "2a", 0.1783, 0.642, 0.0049], ["O", "2a", 0.1885, 0.8758, 0.359], ["O", "2a", 0.1927, 0.3457, 0.8616], ["O", "2a", 0.2401, 0.2838, 0.2681], ["O", "2a", 0.4302, 0.6032, 0.8093], ["O", "2a", 0.4334, 0.6238, 0.3103], ["O", "2a", 0.4526, 0.8018, 0.5382], ["O", "2a", 0.4598, 0.4262, 0.0373], ["F", "2a", 0.2422, 0.9468, 0.7714]], "relaxed_in": "r²SCAN", "starting_structure": "a calculated one from the Materials Project"}, "ground_state": {"method": "r²SCAN", "program": "dft", "energy_above_hull_meV_per_atom": 0, "magnetic_order": "none"}, "notes_on_the_results": {"notes": ["The line at 1107 cm⁻¹ is 99% as strong as the strongest, so a small error could make them change places.", "A spectrum might not resolve the strongest and the line at 857.7 cm⁻¹. As one line, they would have an efficiency of 60.0 × 10⁻⁹ per cm and steradian, but only vibrations that symmetry makes equal count as one line here.", "In the vibration at 858 cm⁻¹, with the largest move of an atom taken as 0.1 Å, the first-order changes of length include −0.01 to +0.03 Å for P–O (1.51 to 1.58 Å long, and changing most at 1.57), −0.02 to +0.12 Å for Nb–O (1.76 to 2.02 Å long, and changing most at 1.76) and −0.03 to 0.00 Å for Ba–O (2.64 to 3.13 Å long, and changing most at 2.78).", "For the three strongest lines, the sites with at least 15% of the kinetic energy are: O5 (79%) in the A line at 858 cm⁻¹; P2 (20%) and P1 (18%) in the A line at 1107 cm⁻¹; O9 (27%), P2 (19%) and O7 (19%) in the A line at 878 cm⁻¹. An element's sites are numbered in the structure's order.", "Polar modes are given at their transverse frequencies, with only the Raman area that is scattered within about 15 cm⁻¹ of those. Their longitudinal and oblique waves scatter at other frequencies, up to 1176 cm⁻¹, and are left out of the lines, the total and the shares."]}, "run_times": {"this_property": ["r²SCAN DFPT Γ-point phonons, permittivity and Born charges with their ground state (30 atoms, 24 k-points, further k-points of its own for the field's response): 76 s on 16 vCPUs (AMD EPYC).", "r²SCAN DFPT Raman tensors and χ⁽²⁾ with their ground state (30 atoms, 18 k-points, further k-points of its own for the field's response): 4.9 min on 16 vCPUs (Intel Xeon).", "Together these used 99 vCPU-minutes."]}}